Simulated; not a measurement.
{"formula": "MgZrPt2Sb2", "space_group": "I-42d", "property": "refractive index and optical absorption", "method": {"name": "r²SCAN by independent particles, moved to HSE06's gap, without excitons, local fields, phonons or spin–orbit coupling", "program": "dft", "known_error": "In our tests on 54 crystals with direct gaps over 1.2 eV, it missed the refractive index measured below the gap by 3% on average, while Abbe numbers were about a quarter too high, and absorption near the edge was often only half the measured."}, "notes": ["If p, d or f levels of Pt and Sb form a band edge, spin–orbit coupling mixes them, which can shrink the spread between polarisations.", "The onsets share the error of HSE06's gap. In our tests on nine compounds of Pd, Pt or Ir without moments, none an oxide, fluoride or chloride, HSE06 missed the measured gap by 0.3 eV on average, either way.", "The remaining notes are on the crystal's structure and ground state.", "The ground state's two gaps alone don't show whether spin–orbit coupling has inverted the bands.", "With spin–orbit coupling a gap in r²SCAN is usually too narrow, unless the bands are inverted, so it needn't be nearer the real one than the gap without."], "caution": "Some of these results are doubtful; see the notes after them.", "values": {"refractive_index_at_long_wavelengths": 4.21, "electronic_permittivity": 17.7, "refractive_index_at_589_nm": 4.88, "refractive_index_at_589_nm_by_polarisation": {"across c": 4.89, "along c": 4.87}, "birefringence_at_long_wavelengths": 0.056, "birefringence_at_589_nm": 0.022, "abbe_number": null, "onset_of_direct_absorption_at_1_per_μm_eV": 0.73, "onset_above_band_gap_eV": 0.16, "onset_of_direct_absorption_at_10_per_μm_eV": 1.34, "direct_absorption_at_589_nm_per_μm": 26, "efficiency_of_an_ideal_solar_cell_0.5_μm_thick_by_direct_absorption_percent": 16.4}, "structure": {"cell": {"a": 6.346, "c": 12.727}, "sites": [["Mg", "4a", 0, 0, 0], ["Zr", "4b", 0, 0, 0.5], ["Pt", "8d", 0.2608, 0.25, 0.125], ["Sb", "8c", 0, 0, 0.245]], "relaxed_in": "r²SCAN", "starting_structure": "a calculated one from the Open Quantum Materials Database"}, "ground_state": {"method": "r²SCAN", "program": "dft", "energy_above_hull_meV_per_atom": 0, "magnetic_order": "none"}, "notes_on_the_results": {"notes": ["Every transition is moved up by 0.22 eV, which makes the least direct gap 0.57 eV, as in HSE06. That is also its band gap.", "The transition across r²SCAN's least direct gap, at Γ, is allowed: its Kane energy 2|p|²/m is 1.66 eV, as a mean over polarisations (0.00 across c and 5.0 along c).", "Some polarisation reaches 1 per μm at 0.61 eV, and at 0.82 eV all of them do, a spread of 0.21 eV. By axis, it is first reached at 0.82 eV across c and 0.61 eV along c.", "Up to 8 eV, the mean ε₂, smoothed, has a peak of 19 at 2.8 eV.", "Light of 589 nm lies above the direct gap, so the index there is the real part of a complex one, which we haven't tested and which can change fast with the wavelength. The mean index doesn't rise from 656 nm to 486, where it is 4.74 and 4.25, so it has no Abbe number.", "Sunlight (AM1.5G) offers 63.9 mA/cm² above the band gap of 0.57 eV, of which a film 500 nm thick on a mirror, with no reflection at its front, absorbs 59.1. With only the radiative loss of a perfect absorber with that gap, a film's efficiency would be 16.4%.", "Spin–orbit coupling, which is left out, narrows the least direct gap by 0.13 eV, and may move the onsets by as much.", "Spin–orbit coupling may invert these bands, which would make this spectrum's edge false.", "The remaining notes are on the crystal's structure and ground state.", "Without spin–orbit coupling, a narrow gap in r²SCAN of a compound of Sb, Te, Hg or Tl can be too wide as well as too narrow."]}, "run_times": {"this_property": ["HSE06 single point with band energies (12 atoms, 75 k-points, bands at 1 k-point): 50 s on 16 vCPUs (AMD EPYC).", "r²SCAN single point with independent-particle optics, 2 runs (12 atoms, 147 k-points): 38 s (1 k-point for the optics, 46 empty bands) and 9.5 min (79 empty bands) on 4 vCPUs (AMD EPYC).", "Together these used 54 vCPU-minutes."]}}